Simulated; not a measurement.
{"step": "CHNH* → HCN* + H*", "face": "Ru(10-15)", "about": "Part of a network of reactions for the thermal atomic layer deposition of Ru on itself. The slab was cut from the crystal at rev-vdW-DF2's lattice (a = 2.711, c = 4.276 Å), and is 7.2 Å thick, with its lowest 50% of atoms held. It has narrow (0001) terraces, between steps of both close-packed sorts. In rev-vdW-DF2's tests of this slab with Cl, CO and an adatom, a finer k-mesh than the energies' moved an energy of adsorption by up to 0.01 eV (0.6%), a wider cell (where the site was the same) by 0.01 eV (0.6%), and more held layers by 0.13 eV (7.0%), where the percentages are of those energies' mean size.", "method": "Plane-wave PAW DFT in our DFT code. rev-vdW-DF2 made the structures and vibrations, from starts that learned potentials proposed, and r²SCAN+rVV10, optB88-vdW and RPBE are single points on those structures. optB88-vdW is close kin to rev-vdW-DF2, so their agreement shows little, and RPBE has no dispersion, so it binds large fragments too weakly. A star marks what is adsorbed. Each fragment is alone in its cell on a clean face, where a film that grows is crowded and rough. Energies are electronic, with no zero-point energy unless they say so. The slab is Ru80, with its lowest 40 atoms held, in a cell of 1.35 nm² by 22.5 Å, with a dipole correction. Its k-mesh is 2×2 shifted for structures and 3×3 for energies, which are extrapolated from a Gaussian smearing of 0.2 eV. Each energy had a search for lower electronic states. rev-vdW-DF2's also tested for a magnet, and the other methods have spin only where it found one. Wavenumbers are with the slab held still, so by the reduced mass the stretch of a bond to one of its atoms is too low, by up to about half where that atom is much the lighter. Reactants and products are each at their lowest found, and apart, from runs that aren't among those timed here. Atoms count as bonded within 1.22 times the sum of their covalent radii plus 0.1 Å, and hollows of different stacking aren't told apart.", "search": "The learned potential PET-MAD began 18 scans and 40 guesses with the bonds half made, and refined the lowest, which it also tried at 24 other places. Another learned potential climbed from 32 copies of the lowest tops. DFT tried 3 of the lowest paths, and a lower one may exist. Moves between sites and conformers are taken to be faster than the step. One calculator jumped between all these structures, which is the likely cause of any warning on its trajectory's energy.", "known_errors": ["Against 15 barriers of small molecules on Ru, Rh, Ir and NiAl, derived from measurements (three are those of functionals that match molecular beams, one of them RPBE), the mean absolute error was 0.41 eV (46% of the mean size) in rev-vdW-DF2, 0.50 (55%) in r²SCAN+rVV10, 0.35 (39%) in optB88-vdW and 0.16 (18%) in RPBE. On average rev-vdW-DF2 put the 7 from the gas 0.56 eV (77%) too low, the 5 splittings on the surface 0.29 eV (31%) too low and the 3 recombinations 0.28 eV (22%) too high. In rev-vdW-DF2, 29 differences between them of over 0.2 eV (0.87 on average) were 58% off, and 86% had the right sign. So rev-vdW-DF2 missed our pass mark (0.2 eV and 25%, with differences under 50% off and 85% right in sign). RPBE met it. Trends between faces are barely tested. No measured case had a halogen, a precursor or a large ligand, or was on Mo or a silicide.", "A random 162 steps were searched again on PET-MAD alone, about three times as hard and from another seed. In rev-vdW-DF2 its top was over 0.1 eV lower (about 14% of a typical barrier) in 24, and that much higher in 11. Only 10 of the lower ones were converged saddles that lead to the products, and those were at most 0.5 eV lower.", "As a test of the program alone, VASP made r²SCAN+rVV10 single points on the same structures for 1099 steps of smaller fragments without spin. Its barriers differed from our DFT code's by a mean 0.004 eV (0.6% of their mean size), and by at most 0.03."], "outcome": "The top is a saddle that was converged on DFT's forces, with a negative curvature along its mode. DFT relaxations from its two sides gave the structures before and after it. Those could stop at 0.05 eV/Å, so either may be a shelf and no true minimum.", "top_above_the_reactants_eV": {"rev-vdW-DF2": 1.03, "r²SCAN+rVV10": 1.07, "optB88-vdW": 1.04, "RPBE": 1.1, "range": "0.07 eV, 7% of their mean size (0.04 eV without RPBE)"}, "reaction_energy_eV": {"rev-vdW-DF2": -0.39, "r²SCAN+rVV10": -0.44, "optB88-vdW": -0.41, "RPBE": -0.37, "range": "0.07 eV, 17% of their mean size (0.05 eV without RPBE)", "signs": "agree"}, "rates": {"about": "By transition-state theory, at kT/h over the highest in free energy of the top and the two sides, with no tunnelling, diffusion or count of equivalent paths. Where two fragments meet, a constant is per site, and is to be multiplied by both coverages. The adsorbate's atoms vibrate harmonically on a rigid slab, with imaginary modes and those under 50 cm⁻¹ raised to that, which understates the entropy of what is loosely bound.", "°C": [200, 300, 400], "forward": {"rev-vdW-DF2_zero_point_change_to_the_top_eV": -0.15, "rev-vdW-DF2_prefactor_over_the_top_at_300_°C_per_s": "1.1e+13", "log10_rate_constant_per_s": {"rev-vdW-DF2": [3.5, 5.3, 6.5], "r²SCAN+rVV10": [3.1, 4.9, 6.2], "optB88-vdW": [3.4, 5.2, 6.4], "RPBE": [2.9, 4.7, 6.0], "range": [0.6, 0.6, 0.5], "range_without_RPBE": [0.4, 0.4, 0.3]}}, "backward": {"rev-vdW-DF2_zero_point_change_to_the_top_eV": -0.03, "rev-vdW-DF2_prefactor_over_the_top_at_300_°C_per_s": "9.4e+12", "log10_rate_constant_per_s": {"rev-vdW-DF2": [-1.9, 0.8, 2.6], "r²SCAN+rVV10": [-2.8, 0.0, 2.0], "optB88-vdW": [-2.2, 0.5, 2.4], "RPBE": [-2.3, 0.4, 2.3], "range": [0.9, 0.8, 0.6], "range_without_RPBE": [0.9, 0.8, 0.6]}}}, "in_rev-vdW-DF2": {"apart": {"CHNH*": "C to 3 Ru; H to 1 Ru; N to 2 Ru", "HCN*": "C to 2 Ru; N to 3 Ru", "H*": "H to 2 Ru"}, "along_the_path": {"before": {"eV_against_the_top_on_the_structures_mesh": -0.43, "parting_N3–H4_Å": 1.04, "bonded": "C to 2 Ru; N to 3 Ru"}, "top": {"eV_against_the_top_on_the_structures_mesh": 0.0, "parting_N3–H4_Å": 1.39, "bonded": "C to 2 Ru; N to 3 Ru; H to 1 Ru"}, "after": {"eV_against_the_top_on_the_structures_mesh": -1.37, "parting_N3–H4_Å": 3.25, "bonded": "C to 2 Ru; N to 3 Ru; H to 3 Ru"}}, "at_the_top": {"bonds_to_the_slab_Å": {"C1–Ru(s)": [2.11, 2.11], "N3–Ru(s)": [2.06, 2.06, 2.09], "H4–Ru(s)": [1.74]}, "own_bonds_Å": {"C1–H2": 1.1, "C1–N3": 1.41}, "bader_charge_e": -0.79, "bader_charges_e": {"C1": 0.04, "H2": 0.06, "N3": -1.0, "H4": 0.1}, "work_function_eV": {"clean": 4.87, "with_it": 4.72}, "d_band_centre_of_the_bonded_atoms_when_clean_eV": -1.45, "largest_move_of_a_slab_atom_Å": 0.09, "wavenumbers_cm-1": "1151i 308 318 376 430 433 556 639 991 1132 1706 2937", "structure_Å": "C1 0.00 0.00 0.80; H2 -0.17 -0.02 1.89; N3 -1.16 -0.12 0.00; H4 -2.26 -0.24 0.83; Ru(s) 1.52 -1.16 -0.10; Ru(s) 1.23 1.46 -0.10; Ru(s) -0.73 -1.49 -1.47; Ru(s) -1.03 1.31 -1.48; Ru(s) -3.12 -0.34 -0.67"}}, "run_times": ["a search for a fragment's poses with the learned potential PET-MAD (84 atoms): 153 s on 16 vCPUs (AMD EPYC).", "a search for a step's saddles with the learned potential PET-MAD (84 atoms): 555 s on 16 vCPUs (AMD EPYC).", "rev-vdW-DF2 search for a saddle and its ends in our DFT code, with the learned potential PET-MAD choosing the steps (84 atoms): 969 s on 16 vCPUs (AMD EPYC).", "rev-vdW-DF2 relaxation of a slab in our DFT code (80 atoms): 45 s on 16 vCPUs (AMD EPYC).", "rev-vdW-DF2 single point on a slab in our DFT code, with a search for lower electronic states, 3 runs (80 to 84 atoms): 29 to 749 s each on 16 vCPUs (AMD EPYC, Intel Xeon).", "r²SCAN+rVV10 single point on a slab in our DFT code, with a search for lower electronic states, 2 runs (80 to 84 atoms): 156 to 174 s each on 16 vCPUs (AMD EPYC).", "optB88-vdW single point on a slab in our DFT code, with a search for lower electronic states, 2 runs (80 to 84 atoms): 54 to 73 s each on 16 vCPUs (AMD EPYC, Intel Xeon).", "RPBE single point on a slab in our DFT code, with a search for lower electronic states, 2 runs (80 to 84 atoms): 37 to 48 s each on 16 vCPUs (AMD EPYC).", "searches for saddles and their ends with a learned potential, and not DFT (84 atoms): 23 s on one shared H100.", "rev-vdW-DF2 force constants of an adsorbate by finite differences in our DFT code (84 atoms): 717 s on 16 vCPUs (Intel Xeon)."]}